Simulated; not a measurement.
{"formula": "Cs(NH3)NH2", "space_group": "Pnma", "property": "orbital make-up of the electronic states", "method": {"name": "r²SCAN, with Löwdin's projections of the states", "program": "our DFT code", "known_error": "In our tests on 61 crystals, our DFT code and VASP agreed within 0.05 eV on a centre and 1 point on a share nine times in ten, but another choice of orbitals often changes a share by 10 to 60% of itself, and typically moves a centre by 0.1 eV, or by 0.3 for an early metal's d and 0.7 for a metal's p."}, "notes": ["Our DFT code projects the states on free atoms' orbitals, made orthogonal by Löwdin's method, and our own script averages over energy, so counts and shares are approximate.", "A shell's centre is the mean energy of the middle 80% of its filled states, over all its element's atoms, and its marks are the means around their 10% and 90% points. Its count includes its share of the bonds, so a formally empty shell has one too.", "What a shell has below the lowest energy that is counted, as in the 2s bands of N, O and F, is left out, so its count can be short.", "Energies are from the valence-band top, and states are counted down to −12 eV, or −17 for Cs 5p. A shell may have gaps between its marks, so its centre is a mean and needn't be a level. Weight in a distant band can pull a mark far out, and the centre too.", "The shares of the highest filled and the lowest empty state are means over any states that are degenerate with them. Those within 0.3 eV can differ, since a flatter band nearby can outweigh that state.", "The empty d shell of Cs isn't projected on, so the other atoms' shares take in part of that weight.", "These states are calculated without spin–orbit coupling, which would split Cs 5p.", "The remaining notes are on the crystal's structure and ground state.", "The gap in r²SCAN is typically 20 to 30% too narrow, by our tests."], "caution": "Some of these results are doubtful; see the notes after them.", "values": {"filled_shells": {"Cs 5p": {"electrons_per_atom": 6.0, "centre_eV": -8.31, "lower_mark_eV": -8.6, "upper_mark_eV": -7.3}, "N 2p": {"electrons_per_atom": 4.4, "centre_eV": -3.9, "lower_mark_eV": -7.5, "upper_mark_eV": -0.2}, "H 1s": {"electrons_per_atom": 0.5, "centre_eV": -6.61, "lower_mark_eV": -8.0, "upper_mark_eV": -4.1}}, "shares_within_0.3_eV_of_the_valence_band_top_percent": {"N 2p": 93, "H 1s": 1, "the rest": 5}, "shares_within_0.3_eV_of_the_conduction_band_bottom_percent": {"H 1s": 11, "N 2p": 3, "the rest": 86}, "shares_of_the_highest_filled_state_percent": {"N 2p": 96, "H 1s": 1, "the rest": 3}, "shares_of_the_lowest_empty_state_percent": {"H 1s": 10, "N 2p": 2, "the rest": 88}}, "structure": {"cell": {"a": 7.015, "b": 5.636, "c": 9.813}, "sites": [["Cs", "4c", 0.2047, 0.25, 0.0541], ["N", "4c", 0.1217, 0.25, 0.3695], ["N", "4c", 0.387, 0.25, 0.7231], ["H", "4c", 0.1164, 0.25, 0.4738], ["H", "4c", 0.2426, 0.25, 0.7121], ["H", "4c", 0.2658, 0.25, 0.3522], ["H", "8d", 0.0882, 0.6009, 0.282]], "relaxed_in": "r²SCAN", "starting_structure": "a calculated one from the Materials Project"}, "ground_state": {"method": "r²SCAN", "program": "our DFT code", "energy_above_hull_meV_per_atom": 15, "magnetic_order": "none"}, "notes_on_the_results": {"notes": ["The highest energy at which Cs 5p holds most of the states is −8.02 eV, and the next band begins 0.25 eV above that.", "The rest of the states lies in shells that aren't named, such as most elements' outer s, or in no orbital, as between the atoms. At the conduction-band bottom it is so large that the named shells are a poor description. Most metals' empty p shells aren't projected on, so their neighbours' counts and shares take in part of that weight.", "The remaining notes are on the crystal's structure and ground state.", "The crystal lies 15 meV per atom above another structure of this formula, one from the Materials Project in space group Pnma too but with its atoms arranged differently."]}, "run_times": {"this_property": ["Our DFT code, r²SCAN single point with density of states (32 atoms, 60 k-points, 480-point k-mesh for the density of states): 30 s on 16 vCPUs (AMD EPYC)."]}}